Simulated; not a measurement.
{"formula": "Ti4Mn5Al", "space_group": "P4/mmm", "property": "magnetic ground state among collinear orders", "method": {"name": "r²SCAN", "program": "dft", "known_error": "On metals of V to Ni other than oxides and halides in our tests, it told rightly whether a magnet has a net moment or is an antiferromagnet in 82 of 96, made strong magnets' net moments 14% too large on average, and gave moments to 13 of 22 that have no magnetic order. Its competing phases and elements may have used any of our builds. Put on one zero, their energies agreed within 0.13 meV per atom in nine of ten, but about one magnetic run in fifty ended in another state."}, "notes": ["The moments are spins alone, and a site's is that within a sphere whose radius is about 0.4 of its atom's shortest bond.", "A label such as Ti1 counts that element's sites, in the structure's order.", "Moments that are too large can reverse the polarisation's sign, as they do in iron.", "In our tests r²SCAN made most magnetic metals' net moments too large, a few by over half. A weak moment can be several times too large, and even a large one may not be real."], "caution": "Some of these results are doubtful; see the notes after them.", "values": {"magnetic_order": "ferrimagnetic", "kind_of_order_is_decided_in_this_method": false, "net_moment_μB_per_formula_unit": 6.68, "magnetisation_T": 0.56, "site_moments_μB": {"Ti1": -0.82, "Ti2": -0.89, "Mn1": 2.13, "Mn2": 1.87, "Mn3": 2.9, "Al": -0.13}, "spin_polarisation_at_fermi_level_percent": -65, "list_of_orders": [{"order": "parallel spins on Mn1, Mn2 and Mn3 with Ti1 and Ti2 opposed", "energy_meV_per_magnetic_atom": 0}, {"order": "spins opposed in all of the Mn3–Mn3 pairs at 2.97 Å, none of the Mn2–Mn3 pairs at 2.99 Å and none of the Mn1–Mn2 pairs at 3.01 Å", "energy_meV_per_magnetic_atom": 3.0}, {"order": "spins opposed in all of the Mn3–Mn3 pairs at 2.97 Å, none of the Mn2–Mn3 pairs at 2.99 Å and half of the Mn1–Mn2 pairs at 3.01 Å", "energy_meV_per_magnetic_atom": 33}]}, "structure": {"cell": {"a": 3.045, "c": 14.974}, "sites": [["Ti", "2g", 0, 0, 0.101], ["Ti", "2g", 0, 0, 0.299], ["Mn", "1c", 0.5, 0.5, 0], ["Mn", "2h", 0.5, 0.5, 0.2013], ["Mn", "2h", 0.5, 0.5, 0.4008], ["Al", "1b", 0, 0, 0.5]], "relaxed_in": "r²SCAN", "starting_structure": "a calculated one from the Alexandria database"}, "ground_state": {"method": "r²SCAN", "program": "dft", "energy_above_hull_meV_per_atom": 54}, "notes_on_the_results": {"notes": ["By their coarse meshes of k-points, the list's energies can be several meV off.", "The polarisation is averaged over about 0.1 eV, and is negative since it favours the minority spin.", "The magnetic order is undecided, since the lowest states are too close to rank with confidence. One of them has opposed spins and no net moment, and the values are for another.", "This is the lowest state found from 33 collinear starts. The list's distances and energies, per Mn, are from rougher runs with fewer k-points, on the structure relaxed from parallel spins. With the two compared states relaxed and with the full k-points, the best other state whose large spins aren't parallel lies 0.7 meV per Mn higher. The best other state turns over less often than the simplest orders do, as with two layers up and two down, or unevenly, as with one spin in four. Against parallel spins, the lowest of the simplest lies at +55 meV per Mn in the rougher runs. The list leaves out further states, from +55 up."]}}